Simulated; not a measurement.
{"formula": "CaZrBi", "space_group": "P4/nmm", "property": "electric field gradients and quadrupole couplings", "method": {"name": "r²SCAN+rVV10", "program": "dft", "known_error": "In our tests on 74 crystals, 83 quadrupole couplings of various elements lay typically 10% from the measured ones, and within 25% four times in five, though small ones can be far off."}, "notes": ["The gradients are for atoms at rest. Vzz is the tensor's principal value of largest size. A coupling is the size of eQVzz/h, for the isotope's tabulated quadrupole moment Q (Stone, IAEA, INDC(NDS)-0833, 2021, and for Bi arXiv:2503.19488). The gradients are calculated with harder PAW data than usual, which can change the gradients at elements other than Bi by about a tenth.", "Spin–orbit coupling is left out, which can move the gradients at and beside Bi. In our tests it moved some heavy elements' by next to nothing, and Bi's in Bi₂Se₃ by over half."], "caution": "Some of these results are doubtful; see the notes after them.", "structure": {"origin_choice": 2, "cell": {"a": 4.428, "c": 8.427}, "sites": [["Ca", "2c", 0.25, 0.25, 0.3409], ["Zr", "2a", 0.75, 0.25, 0], ["Bi", "2c", 0.25, 0.25, 0.7366]], "relaxed_in": "r²SCAN+rVV10", "starting_structure": "a calculated one from the Open Quantum Materials Database"}, "values": {"sites": {"Ca": {"Vzz_1e21_V_per_m2": -1.58, "asymmetry": 0.0, "isotope": "43Ca", "quadrupole_coupling_size_MHz": 1.56, "highest_NQR_line_MHz": 0.335}, "Zr": {"Vzz_1e21_V_per_m2": 3.64, "asymmetry": 0.0, "isotope": "91Zr", "quadrupole_coupling_size_MHz": 15.5, "highest_NQR_line_MHz": 4.64}, "Bi": {"Vzz_1e21_V_per_m2": 4.34, "asymmetry": 0.0, "Vzz_axis": "along c (towards a neighbouring Ca)", "isotope": "209Bi", "quadrupole_coupling_size_MHz": 44.3, "highest_NQR_line_MHz": 7.38}}}, "ground_state": {"method": "r²SCAN+rVV10", "program": "dft", "energy_above_hull_meV_per_atom": 10, "magnetic_order": "none"}, "notes_on_the_results": {"notes": ["By Löwdin's projections, Bi's p orbital along the axis of Vzz holds 1.35 electrons, and the two across it 1.34 each on average. These counts move charge from anions to cations, so they compare only between sites with like neighbours, and to about 0.03 electron. In our tests an imbalance of under 0.2 electron followed the gradient poorly.", "At Ca and Zr, a coarser mesh of k-points may change the gradient by up to a quarter, or by 0.04 × 10²¹ V/m² where it is small."]}, "run_times": {"this_property": ["r²SCAN+rVV10 single point with electric field gradients (6 atoms, 2,366 k-points, 800 eV cutoff): 26 s on 16 vCPUs (AMD EPYC).", "r²SCAN+rVV10 single point with electric field gradients (6 atoms, 1,152 k-points, 800 eV cutoff): 42 s on 4 vCPUs (AMD EPYC).", "r²SCAN+rVV10 single point (6 atoms, 512 k-points, spin-polarised): 55 s on 4 vCPUs (AMD EPYC).", "Together these used 13 vCPU-minutes."]}}